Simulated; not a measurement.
{"formula": "Co2SiO4", "space_group": "Pnma", "property": "sound speeds, the Debye temperature, and rough estimates of the thermal conductivity", "method": {"name": "Christoffel's equation for sound, starting from the crystal as relaxed in rev-vdW-DF2", "program": "VASP 6.6.1", "in_general": "The elastic constants, from strained cells in the ground state's own method, give the speeds and the Debye temperature. Cahill's model gives the conductivity of a glass, and Slack's formula a rough one for the crystal, with no scattering calculated and the anharmonicity guessed from Poisson's ratio. In our test on 51 measured crystals, with r²SCAN's elastic constants, Slack's was typically off by a factor of 2.6, either way. The ground state's own program gives the stresses. Our own scripts fit the elastic constants to them, and apply the published formulas.", "caveats": ["The ground state's runs didn't search the filling of the open d or f shell, so a state of lower energy, perhaps with a gap, may have been missed."]}, "structure": {"cell": {"a": 10.037, "b": 5.913, "c": 4.851}, "sites": [["Co", "4a", 0, 0, 0], ["Co", "4c", 0.2306, 0.25, 0.4932], ["Si", "4c", 0.4068, 0.25, 0.9274], ["O", "4c", 0.0593, 0.25, 0.7122], ["O", "4c", 0.4077, 0.25, 0.2651], ["O", "8d", 0.1634, 0.5278, 0.2784]], "relaxed_in": "rev-vdW-DF2", "starting_structure": "a measured one from the Crystallography Open Database"}, "values": {"longitudinal_sound_speed_of_a_polycrystal_in_km/s": null, "shear_sound_speed_of_a_polycrystal_in_km/s": null, "Debye_mean_of_the_sound_speeds_in_km/s": null, "highest_sound_speed_in_any_direction_in_km/s": null, "lowest_sound_speed_in_any_direction_in_km/s": null, "acoustic_impedance_of_a_polycrystal_in_MRayl": null, "Debye_temperature_from_the_elastic_constants_in_K": null, "least_lattice_thermal_conductivity_at_300_K_by_Cahill's_model_in_W/(m_K)": null, "lattice_thermal_conductivity_at_300_K_by_Slack's_formula_in_W/(m_K)": null}, "notes_on_the_results": {"notes": ["Sound, from the elastic constants by VASP's rev-vdW-DF2: not settled, since a strained cell's calculation failed."]}, "run_times": {"this_calculation": ["The learned potential PET-OMat, finite-difference Hessian to precondition DFT's relaxation, 4 runs (28 atoms): 13 to 15 s each on 4 vCPUs (AMD EPYC), summing to 56 s.", "VASP, rev-vdW-DF2 relaxation in a fixed cell for the elastic constants, 3 runs (28 atoms, 720 k-points, spin-polarised): from 5.6 h (6 steps) to 9.0 h (7 steps) on 32 vCPUs (Intel Xeon), summing to 20 h.", "VASP, rev-vdW-DF2 relaxation in a fixed cell for the elastic constants, unfinished (28 atoms, 720 k-points, spin-polarised): 10 h on 32 vCPUs (AMD EPYC).", "Together these used 971 vCPU-hours."]}}